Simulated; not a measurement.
{"formula": "C12H10BrNO", "space_group": "P-1", "property": "band gap", "method": {"name": "HSE06, without phonons or spin–orbit coupling, but for the values that name the coupling", "program": "dft", "known_error": ""}, "notes": ["Coordinates of k are in the reciprocal axes of the conventional cell."], "values": {"band_gap_eV": 3.5, "gap_type": "indirect", "valence_top_at": "zone-boundary point k = (0, 0, 0.5)", "conduction_bottom_at": "zone-boundary point k = (−0.5, 0.5, 0.5)", "least_direct_gap_eV": 3.64, "least_direct_gap_at": "zone-boundary point k = (0, 0.5, −0.5)", "band_gap_with_spin_orbit_eV": 3.49}, "structure": {"cell": {"a": 7.884, "b": 8.202, "c": 9.013, "alpha": 96.19, "beta": 100.78, "gamma": 111.38}, "sites": [["C", "2i", 0.0867, 0.4469, 0.3121], ["C", "2i", 0.1215, 0.7576, 0.3235], ["C", "2i", 0.1357, 0.6053, 0.2503], ["C", "2i", 0.1742, 0.9111, 0.2627], ["C", "2i", 0.1996, 0.6071, 0.1154], ["C", "2i", 0.2373, 0.9151, 0.127], ["C", "2i", 0.2486, 0.7608, 0.0547], ["C", "2i", 0.2592, 0.0679, 0.9085], ["C", "2i", 0.2913, 0.0794, 0.0629], ["C", "2i", 0.3006, 0.2173, 0.8248], ["C", "2i", 0.305, 0.1695, 0.6603], ["C", "2i", 0.3757, 0.2535, 0.1726], ["H", "2i", 0.0689, 0.7536, 0.4265], ["H", "2i", 0.1635, 0.0289, 0.32], ["H", "2i", 0.1729, 0.0588, 0.5997], ["H", "2i", 0.196, 0.9363, 0.8356], ["H", "2i", 0.2117, 0.4902, 0.0582], ["H", "2i", 0.2777, 0.2726, 0.2361], ["H", "2i", 0.2995, 0.7615, 0.9509], ["H", "2i", 0.3262, 0.2841, 0.6044], ["H", "2i", 0.4158, 0.1202, 0.6545], ["H", "2i", 0.434, 0.3667, 0.1192], ["O", "2i", 0.3258, 0.3692, 0.8818], ["N", "2i", 0.0502, 0.3152, 0.3587], ["Br", "2i", 0.4106, 0.7341, 0.6648]], "relaxed_in": "r²SCAN+rVV10", "starting_structure": "a measured one from the Crystallography Open Database"}, "ground_state": {"method": "r²SCAN+rVV10", "program": "dft", "energy_above_hull_meV_per_atom": 287, "band_gap_eV": 2.6, "magnetic_order": "none"}, "notes_on_the_results": {"notes": ["The gap with spin–orbit coupling is HSE06's, less the 0.01 eV that the coupling takes from the gap in r²SCAN on this structure.", "The remaining notes are on the crystal's structure and ground state.", "Its volume ends 8% smaller than in the measured structure from which it began. The calculation leaves out thermal and zero-point expansion."]}, "run_times": {"this_property": ["HSE06 single point with band energies, 2 runs (50 atoms, 3×3×3 k-mesh): 21 s (bands at 1 k-point) and 22 s (bands at 7 k-points) on 32 vCPUs (AMD EPYC).", "r²SCAN single point, 2 runs (50 atoms): 5 s (3×3×3 k-mesh) and 15 s (80 k-points) on 16 vCPUs (AMD EPYC).", "r²SCAN single point with band energies, 2 runs (50 atoms, 3×3×3 k-mesh): 11 s (bands at 38 k-points) and 15 s (bands at 108 k-points) on 16 vCPUs (AMD EPYC).", "r²SCAN+SOC single point with band energies (50 atoms, 3×3×3 k-mesh, with a search for the band edges over many further k-points): 27 s on 16 vCPUs (AMD EPYC).", "Together these used 42 vCPU-minutes.", "Of these, the runs added for a study of the band edges with spin–orbit coupling (methods run: r²SCAN, r²SCAN+SOC) used 19 vCPU-minutes.", "A calculation may also rest on runs that weren't added for it."]}}